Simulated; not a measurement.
{"material": "amorphous SiO₂/largely crystalline HfO₂ with an oxide layer of 50% Ac and 50% Ge", "family": "dipole layers between amorphous silica and largely crystalline hafnia", "design": {"dopant": "Ge", "codopant": "Ac", "share": 50}, "added_cations_1e14_per_cm2": {"Ac": 3.63, "Ge": 3.63}, "method": "Learned potentials made this structure. NEP89 quenched the two films, and PET-MAD relaxed them, and then, with every mass set to 25 u, melted the middle of the stack at 5000 K, held it at 3200 K for 4.5 ps, cooled it to 1400 K in 9 ps and then to 100 K, and relaxed it. r²SCAN at 500 eV (PAW, Γ point, dipole correction) then relaxed it for up to 12 steps, towards 0.12 eV/Å. Atoms tagged 0 stayed where the potentials put them, and those tagged 2 moved as one body. The undoped stacks' and crystalline oxides' values were calculated beforehand in the DFT code, with the same PAW files. A threshold shift is the vacuum step of a blank, which is the same stack with a layer of HfO₂, less this stack's.", "check_against_measurements": "This method missed its check: for six elements, differences between mean shifts were 0.32 V off, where 0.25 was allowed and predicting no change gives 0.44. That supports a large change's direction, and not its size. The other quantities are unchecked. No measured shift was compared for Ac. No measured shift was compared for Ge.", "limits": "There is no silicon channel, gate metal or fixed charge, and the layer was put at the interface by hand. The potentials have no explicit long-range electrostatics. PET-MAD's energies favour large dipoles more than r²SCAN's do, so it probably exaggerates differences between layers. The slab's free faces can set its gap. The melt's height is fixed by an assumed volume for each oxide, which the added thickness mostly repeats.", "note": "This is one small glass. Its step scatters from glass to glass by 0.6 to 1.2 V, depending on the layer, so only the mean of many is a prediction. A state's shares are as the DFT code divides it among the atoms, and another division would give other shares.", "zero_of_the_shifts": "The blank only adds HfO₂ to HfO₂, which should shift nothing, yet its vacuum step lies 0.26 ± 0.05 V from that of the stack with no layer, for an unknown cause. So the zero of these shifts is unsure by about that much, and those from the blank were mostly more negative than the measured ones.", "threshold_shift_of_all_cells_V": {"mean": -0.442, "standard_error": 0.082, "cells": 124, "mean_from_the_stack_with_no_layer": -0.177}, "r2SCAN": {"vacuum_step_hafnia_less_silica_eV": -1.421, "slab_gap_eV": 4.156, "highest_filled_state_shares": {"Si": 0.01, "O": 0.94, "Hf": 0.0, "Ge": 0.03, "Ac": 0.02}, "lowest_empty_state_shares": {"Si": 0.01, "O": 0.47, "Hf": 0.43, "Ge": 0.08, "Ac": 0.01}, "threshold_shift_V": -0.6, "largest_force_left_eV_per_angstrom": 0.3, "dopants": {"Ac": {"effective_coordination_number": 5.91, "oxygen_bond_angstrom": 2.549, "share_of_its_oxygens_on_Si": 0.32, "share_of_its_oxygens_on_Hf": 0.55}, "Ge": {"effective_coordination_number": 4.07, "oxygen_bond_angstrom": 1.777, "share_of_its_oxygens_on_Si": 0.31, "share_of_its_oxygens_on_Hf": 0.38}}, "Si_O_Si_bridges": 43, "oxygens_on_one_Si": 10, "O_O_bonds": 0}, "structure_from_the_learned_potentials": {"cell_angstrom": [10.5, 10.5, 29.0], "elements": "Si O O Si O O Si O O O O O O O O O O O Si Si O Si O O O O Si Si O O Si O O Si Si O Si O Si Si O O O O Si Si O O O O O O O Si Si O O O Si Si Si O O Si O O O Si O O O Si O Hf Hf O Hf O O O Hf O O Hf O O O O O O Hf Hf Hf O O O O Hf O Hf Hf O O Hf Hf O O Hf O Hf Hf O Hf O Hf O Hf O O O O O Hf O O Hf O O O Hf O O O O O O O O O O O Hf O Hf O Ge Ge O Ac Ac O O Ge Ac O O O Ac O Ge O O O O O O", "tags": "1101100101110010011011110110010001000101000001111001001000110110100010101112221221122122211212112222111212211222211211112211221211212112212211121111111111111111111111", "positions_angstrom": [[4.097, 9.577, 11.33], [3.299, 6.694, 9.598], [6.627, 9.704, 5.219], [8.594, 3.16, 14.571], [7.79, 6.264, 12.082], [6.718, 4.893, 7.413], [4.509, 2.993, 8.126], [5.881, 2.93, 8.99], [7.6, 8.615, 7.511], [7.152, 2.479, 14.905], [5.678, 6.301, 10.496], [6.858, 9.394, 10.194], [5.556, 5.339, 5.076], [1.045, 4.351, 5.736], [4.065, 9.828, 9.721], [8.348, 3.036, 8.076], [1.243, 9.675, 5.35], [7.624, 4.682, 9.959], [9.466, 1.584, 11.874], [0.204, 8.68, 6.126], [4.082, 7.984, 11.7], [7.009, 10.116, 11.65], [2.728, 10.19, 11.988], [0.889, 9.02, 10.487], [4.457, 6.346, 7.195], [9.536, 3.074, 15.916], [4.151, 6.521, 10.962], [7.862, 9.688, 6.296], [9.864, 2.401, 6.039], [2.347, 3.11, 13.271], [4.021, 10.445, 8.235], [7.293, 3.114, 5.628], [2.915, 6.08, 5.102], [0.809, 2.353, 9.563], [3.371, 5.82, 8.258], [4.822, 3.277, 6.546], [7.117, 3.914, 8.656], [7.972, 0.946, 11.627], [1.555, 5.878, 5.992], [7.286, 6.141, 10.595], [3.652, 4.265, 8.675], [3.831, 10.454, 5.115], [1.917, 5.953, 7.573], [3.85, 1.557, 8.325], [6.113, 4.17, 6.074], [1.171, 9.731, 11.935], [8.076, 7.2, 9.622], [0.765, 5.063, 11.765], [5.415, 10.311, 11.997], [1.891, 1.73, 5.968], [5.171, 9.845, 7.254], [0.825, 0.754, 9.15], [8.015, 0.734, 6.784], [0.844, 2.901, 6.472], [7.97, 9.008, 14.415], [9.223, 9.119, 5.618], [2.683, 10.059, 7.4], [0.941, 3.118, 8.086], [0.241, 9.738, 9.143], [7.905, 8.722, 9.124], [2.395, 0.167, 5.913], [7.96, 7.458, 14.904], [7.722, 9.192, 12.818], [8.362, 2.306, 6.605], [0.866, 8.661, 13.18], [4.749, 7.971, 5.196], [0.517, 7.113, 5.734], [4.431, 6.442, 5.581], [9.151, 9.723, 9.422], [0.293, 8.938, 7.733], [9.972, 2.431, 10.575], [5.069, 9.499, 5.655], [10.201, 9.374, 18.201], [6.434, 2.201, 19.844], [8.984, 0.435, 18.58], [3.685, 9.13, 22.105], [4.802, 7.381, 22.394], [6.167, 0.378, 23.866], [0.062, 7.405, 20.203], [3.683, 5.635, 22.106], [4.8, 0.38, 22.391], [10.249, 5.375, 18.1], [5.701, 7.664, 16.562], [7.466, 9.124, 23.495], [3.685, 2.132, 22.104], [5.041, 2.16, 18.393], [8.935, 5.627, 22.106], [6.211, 2.124, 21.908], [8.61, 0.374, 23.916], [7.574, 1.963, 17.837], [1.026, 9.21, 19.741], [2.217, 9.128, 23.498], [0.924, 5.533, 19.792], [3.361, 3.882, 23.918], [2.038, 2.902, 10.475], [5.078, 3.872, 20.254], [8.61, 3.873, 23.915], [4.8, 3.883, 22.392], [8.615, 7.376, 23.922], [7.462, 2.123, 23.492], [6.007, 2.013, 16.456], [2.249, 0.452, 20.067], [1.503, 0.089, 15.346], [2.214, 2.13, 23.494], [3.925, 7.415, 18.1], [0.918, 3.881, 23.868], [8.937, 9.124, 22.105], [3.707, 0.363, 18.67], [4.963, 5.56, 18.244], [10.054, 7.376, 22.397], [10.05, 3.875, 22.392], [0.966, 9.119, 21.914], [7.465, 5.625, 23.495], [10.206, 2.057, 18.266], [6.49, 9.03, 19.846], [3.366, 7.383, 23.924], [1.147, 2.188, 19.75], [10.247, 0.371, 20.245], [4.862, 3.578, 16.284], [5.025, 0.41, 20.259], [6.213, 9.122, 21.91], [6.173, 7.376, 23.868], [3.709, 3.837, 18.255], [3.275, 6.938, 16.207], [6.168, 3.879, 23.866], [2.214, 5.631, 23.498], [2.558, 1.984, 18.012], [0.961, 2.124, 21.91], [2.613, 9.079, 18.436], [8.979, 3.796, 17.963], [6.212, 5.626, 21.91], [0.985, 5.198, 14.746], [0.963, 5.624, 21.912], [10.273, 3.797, 20.24], [9.395, 2.443, 13.3], [3.361, 0.382, 23.916], [8.934, 2.123, 22.102], [4.917, 0.304, 16.583], [0.923, 7.375, 23.873], [0.919, 0.38, 23.867], [5.091, 9.188, 18.391], [6.291, 5.625, 19.79], [7.502, 7.288, 19.463], [10.051, 0.375, 22.392], [7.731, 5.129, 17.071], [2.178, 4.08, 11.838], [0.657, 9.184, 14.922], [9.415, 9.571, 14.955], [1.485, 2.553, 15.294], [6.241, 5.575, 15.305], [7.571, 3.953, 19.538], [8.298, 4.702, 14.248], [6.042, 9.373, 16.697], [8.991, 7.369, 17.349], [2.432, 6.491, 18.98], [5.05, 7.39, 20.221], [2.298, 3.892, 19.743], [9.882, 6.244, 13.085], [3.595, 5.251, 11.829], [1.823, 6.02, 15.983], [0.641, 7.606, 15.84], [0.122, 0.456, 12.175], [6.852, 9.898, 15.194], [2.291, 4.523, 16.916], [7.572, 0.39, 20.013], [7.51, 9.524, 17.809]]}, "structure_after_r2SCAN": {"cell_angstrom": [10.5, 10.5, 29.0], "elements": "Si O O Si O O Si O O O O O O O O O O O Si Si O Si O O O O Si Si O O Si O O Si Si O Si O Si Si O O O O Si Si O O O O O O O Si Si O O O Si Si Si O O Si O O O Si O O O Si O Hf Hf O Hf O O O Hf O O Hf O O O O O O Hf Hf Hf O O O O Hf O Hf Hf O O Hf Hf O O Hf O Hf Hf O Hf O Hf O Hf O O O O O Hf O O Hf O O O Hf O O O O O O O O O O O Hf O Hf O Ge Ge O Ac Ac O O Ge Ac O O O Ac O Ge O O O O O O", "tags": "1101100101110010011011110110010001000101000001111001001000110110100010101112221221122122211212112222111212211222211211112211221211212112212211121111111111111111111111", "positions_angstrom": [[4.149, 9.599, 11.299], [3.145, 6.746, 9.555], [6.627, 9.704, 5.219], [8.562, 3.331, 14.12], [7.115, 6.304, 12.075], [6.718, 4.893, 7.413], [4.509, 2.993, 8.126], [5.88, 2.94, 8.996], [7.6, 8.615, 7.511], [7.071, 2.716, 14.24], [5.53, 6.382, 10.019], [6.799, 9.577, 9.949], [5.556, 5.339, 5.076], [1.045, 4.351, 5.736], [4.052, 9.805, 9.696], [8.348, 3.036, 8.076], [1.243, 9.675, 5.35], [7.592, 4.753, 9.945], [9.505, 1.596, 11.674], [0.204, 8.68, 6.126], [4.205, 7.996, 11.646], [7.044, 10.223, 11.422], [2.77, 10.184, 11.947], [0.976, 8.987, 10.39], [4.457, 6.346, 7.195], [9.362, 3.251, 15.513], [4.127, 6.589, 10.814], [7.862, 9.688, 6.296], [9.864, 2.401, 6.039], [2.543, 3.189, 13.08], [4.021, 10.445, 8.235], [7.293, 3.114, 5.628], [2.915, 6.08, 5.102], [0.889, 2.33, 9.512], [3.371, 5.82, 8.258], [4.822, 3.277, 6.546], [7.117, 3.914, 8.656], [7.971, 1.069, 11.442], [1.555, 5.878, 5.992], [7.044, 6.194, 10.501], [3.652, 4.265, 8.675], [3.831, 10.454, 5.115], [1.917, 5.953, 7.573], [3.85, 1.557, 8.325], [6.113, 4.17, 6.074], [1.216, 9.731, 11.823], [8.06, 7.284, 9.776], [0.922, 5.089, 11.32], [5.479, 10.357, 11.901], [1.891, 1.73, 5.968], [5.171, 9.845, 7.254], [0.867, 0.737, 9.092], [8.015, 0.734, 6.784], [0.844, 2.901, 6.472], [8.109, 9.096, 13.951], [9.223, 9.119, 5.618], [2.683, 10.059, 7.4], [0.941, 3.118, 8.086], [0.273, 9.739, 9.118], [7.911, 8.758, 9.104], [2.395, 0.167, 5.913], [8.105, 7.547, 14.388], [7.948, 9.196, 12.329], [8.362, 2.306, 6.605], [0.861, 8.62, 12.981], [4.749, 7.971, 5.196], [0.517, 7.113, 5.734], [4.431, 6.442, 5.581], [9.188, 9.703, 9.441], [0.293, 8.938, 7.733], [10.008, 2.464, 10.409], [5.069, 9.499, 5.655], [10.132, 9.429, 17.403], [6.316, 2.146, 19.042], [8.871, 0.44, 17.808], [3.554, 9.129, 21.264], [4.672, 7.381, 21.552], [6.037, 0.378, 23.025], [-0.098, 7.412, 19.369], [3.553, 5.634, 21.264], [4.67, 0.38, 21.55], [10.172, 5.365, 17.354], [5.641, 7.718, 15.729], [7.335, 9.123, 22.653], [3.554, 2.132, 21.262], [4.916, 2.12, 17.596], [8.805, 5.627, 21.264], [6.081, 2.124, 21.066], [8.479, 0.374, 23.075], [7.448, 2.003, 17.124], [0.938, 9.187, 18.907], [2.087, 9.128, 22.657], [0.883, 5.558, 18.966], [3.23, 3.882, 23.076], [2.142, 2.792, 10.413], [4.931, 3.889, 19.378], [8.479, 3.872, 23.074], [4.669, 3.882, 21.55], [8.484, 7.376, 23.081], [7.332, 2.123, 22.651], [5.88, 2.078, 15.695], [2.145, 0.447, 19.246], [1.586, 0.064, 15.046], [2.084, 2.13, 22.652], [3.846, 7.453, 17.291], [0.788, 3.88, 23.026], [8.806, 9.123, 21.264], [3.578, 0.362, 17.819], [4.782, 5.608, 17.446], [9.923, 7.375, 21.556], [9.919, 3.875, 21.551], [0.835, 9.119, 21.073], [7.334, 5.624, 22.653], [10.126, 2.032, 17.518], [6.346, 9.043, 19.039], [3.236, 7.382, 23.083], [1.071, 2.177, 18.945], [10.146, 0.351, 19.45], [4.745, 3.63, 15.581], [4.891, 0.38, 19.437], [6.083, 9.122, 21.069], [6.042, 7.376, 23.026], [3.679, 3.861, 17.518], [3.216, 6.927, 15.412], [6.038, 3.878, 23.024], [2.084, 5.63, 22.656], [2.438, 2.027, 17.234], [0.831, 2.124, 21.068], [2.506, 9.112, 17.592], [8.873, 3.825, 17.509], [6.082, 5.625, 21.068], [0.803, 5.338, 14.092], [0.832, 5.624, 21.07], [10.131, 3.798, 19.394], [9.503, 2.504, 13.04], [3.23, 0.381, 23.075], [8.804, 2.123, 21.26], [4.818, 0.337, 15.734], [0.793, 7.375, 23.031], [0.788, 0.38, 23.026], [4.971, 9.227, 17.55], [6.282, 5.589, 18.823], [7.408, 7.344, 18.83], [9.92, 0.374, 21.551], [7.411, 5.233, 16.948], [2.286, 4.111, 11.658], [0.674, 9.188, 14.715], [9.465, 9.734, 14.597], [1.292, 2.557, 14.916], [6.147, 5.7, 14.395], [7.476, 3.831, 19.078], [8.404, 4.867, 13.746], [5.951, 9.426, 15.916], [8.871, 7.344, 16.807], [2.315, 6.657, 18.269], [4.934, 7.41, 19.364], [2.186, 3.906, 18.983], [9.834, 6.338, 12.425], [3.73, 5.296, 11.71], [1.711, 6.061, 15.338], [0.619, 7.604, 15.54], [0.15, 0.458, 11.982], [6.899, 10.012, 14.518], [2.141, 4.609, 16.309], [7.476, 0.389, 19.268], [7.391, 9.543, 17.082]]}, "run_times": ["melt and quench of 2 cells with the learned potential PET-MAD, 64 runs (166 atoms): 2,563 to 6,130 s each on 4 vCPUs (AMD EPYC, Intel Xeon).", "r²SCAN relaxation, 128 runs (166 atoms): 280 to 3,673 s each on 16 vCPUs (AMD EPYC, Intel Xeon).", "HSE06 single point, 4 runs (166 atoms): 729 to 1,142 s each on 16 vCPUs (AMD EPYC)."]}